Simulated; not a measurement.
{"formula": "CsMnZrS3", "space_group": "Cmcm", "property": "Bader charges", "method": {"name": "r²SCAN+rVV10, with Bader's analysis of the density", "program": "our DFT code", "known_error": "In our tests on over 100 crystals, our DFT code's and VASP's mean charges of an element differed by 0.01 e in the median, and by about 0.3 e at most, in perchlorates, where our DFT code's match a calculation with all the electrons."}, "notes": ["A Bader charge is not an oxidation state: in a salt it's usually smaller, and in an alloy it also counts how the atoms share the space.", "Our own script averages the atoms' charges, and gives any maximum of the density on a bond between two like atoms of a non-metal or metalloid to those atoms.", "Electrons between the atoms, as in an electride, count as an atom's unless the density has a maximum there.", "The remaining notes are on the crystal's structure and ground state.", "Without a U, r²SCAN+rVV10 can turn an insulating sulfide or selenide with moments into a metal, as r²SCAN did GaV₄S₈ in our tests, though most such metals had no gap in HSE06 either.", "r²SCAN+rVV10 can give a metal moments that are too large, or that the real one lacks, and can choose the wrong order."], "caution": "The crystal's structure or ground state is in some doubt; see the notes after the results.", "values": {"mean_charges_e": {"Cs": 0.81, "Mn": 1.02, "Zr": 1.99, "S": -1.27}, "mean_basin_volumes_Å3": {"Cs": 34.8, "Mn": 12.4, "Zr": 13.3, "S": 28.9}}, "structure": {"cell": {"a": 3.831, "b": 15.396, "c": 9.982}, "sites": [["Cs", "4c", 0, 0.2612, 0.25], ["Mn", "4c", 0, 0.5384, 0.25], ["Zr", "4a", 0, 0, 0], ["S", "4c", 0, 0.9476, 0.25], ["S", "8f", 0, 0.3866, 0.5479]], "relaxed_in": "r²SCAN+rVV10", "starting_structure": "a calculated one from the Alexandria database"}, "ground_state": {"method": "r²SCAN+rVV10", "program": "our DFT code", "energy_above_hull_meV_per_atom": 16, "magnetic_order": "ferromagnetic", "kind_of_order_is_decided_in_this_method": false}, "notes_on_the_results": {"notes": ["The remaining notes are on the crystal's structure and ground state.", "The magnetic order is undecided, since the lowest states are too close to rank with confidence."]}, "run_times": {"this_property": ["Our DFT code, r²SCAN+rVV10 single point with Bader charges (12 atoms, 320 k-points, spin-polarised): 59 s on 16 vCPUs (Intel Xeon)."]}}